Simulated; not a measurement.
{"formula": "C30H36B2O4", "space_group": "P-1", "property": "electric field gradients and quadrupole couplings", "method": {"name": "r²SCAN+rVV10", "program": "dft", "known_error": "In our tests on 74 crystals, 83 quadrupole couplings of various elements lay typically 10% from the measured ones, and within 25% four times in five, though small ones can be far off."}, "notes": ["The gradients are for atoms at rest. Vzz is the tensor's principal value of largest size. A coupling is the size of eQVzz/h, for the isotope's tabulated quadrupole moment Q (Stone, IAEA, INDC(NDS)-0833, 2021). A site's number counts its element's sites in the structure's order.", "Our tests had no ²H. Where water or a CH₃, NH₃ or NH₄ group turns, a measured coupling is an average, and can be far smaller.", "The remaining notes are on the crystal's structure and ground state.", "In a crystal of molecules, the gap in r²SCAN+rVV10 was typically 35 to 45% narrower than by G₀W₀ in our tests."], "caution": "Some of these results are doubtful; see the notes after them.", "values": {"sites": {"C1": {"Vzz_1e21_V_per_m2": -0.36, "asymmetry": 0.43}, "C2": {"Vzz_1e21_V_per_m2": -0.37, "asymmetry": 0.47}, "C3": {"Vzz_1e21_V_per_m2": -0.91, "asymmetry": 0.4}, "C4": {"Vzz_1e21_V_per_m2": 0.33, "asymmetry": 0.21}, "C5": {"Vzz_1e21_V_per_m2": -3.38, "asymmetry": 0.59}, "C6": {"Vzz_1e21_V_per_m2": -0.39, "asymmetry": 0.15}, "C7": {"Vzz_1e21_V_per_m2": -0.49, "asymmetry": 0.92}, "C8": {"Vzz_1e21_V_per_m2": -3.36, "asymmetry": 0.61}, "C9": {"Vzz_1e21_V_per_m2": 2.33, "asymmetry": 0.23}, "C10": {"Vzz_1e21_V_per_m2": 3.15, "asymmetry": 0.3}, "C11": {"Vzz_1e21_V_per_m2": 3.15, "asymmetry": 0.19}, "C12": {"Vzz_1e21_V_per_m2": 2.42, "asymmetry": 0.13}, "C13": {"Vzz_1e21_V_per_m2": 2.22, "asymmetry": 0.22}, "C14": {"Vzz_1e21_V_per_m2": 2.93, "asymmetry": 0.19}, "C15": {"Vzz_1e21_V_per_m2": 2.48, "asymmetry": 0.1}, "H1": {"Vzz_1e21_V_per_m2": 2.85, "asymmetry": 0.03, "isotope": "2H", "quadrupole_coupling_size_MHz": 0.197, "highest_NQR_line_MHz": 0.149}, "H2": {"Vzz_1e21_V_per_m2": 2.65, "asymmetry": 0.03, "isotope": "2H", "quadrupole_coupling_size_MHz": 0.183, "highest_NQR_line_MHz": 0.139}, "H3": {"Vzz_1e21_V_per_m2": 2.74, "asymmetry": 0.04, "isotope": "2H", "quadrupole_coupling_size_MHz": 0.189, "highest_NQR_line_MHz": 0.144}, "H4": {"Vzz_1e21_V_per_m2": 2.7, "asymmetry": 0.02, "isotope": "2H", "quadrupole_coupling_size_MHz": 0.187, "highest_NQR_line_MHz": 0.141}, "H5": {"Vzz_1e21_V_per_m2": 2.69, "asymmetry": 0.02, "isotope": "2H", "quadrupole_coupling_size_MHz": 0.186, "highest_NQR_line_MHz": 0.14}, "H6": {"Vzz_1e21_V_per_m2": 2.73, "asymmetry": 0.02, "isotope": "2H", "quadrupole_coupling_size_MHz": 0.189, "highest_NQR_line_MHz": 0.142}, "H7": {"Vzz_1e21_V_per_m2": 2.74, "asymmetry": 0.02, "isotope": "2H", "quadrupole_coupling_size_MHz": 0.189, "highest_NQR_line_MHz": 0.143}, "H8": {"Vzz_1e21_V_per_m2": 2.81, "asymmetry": 0.07, "isotope": "2H", "quadrupole_coupling_size_MHz": 0.194, "highest_NQR_line_MHz": 0.149}, "H9": {"Vzz_1e21_V_per_m2": 2.78, "asymmetry": 0.03, "isotope": "2H", "quadrupole_coupling_size_MHz": 0.192, "highest_NQR_line_MHz": 0.146}, "H10": {"Vzz_1e21_V_per_m2": 2.73, "asymmetry": 0.02, "isotope": "2H", "quadrupole_coupling_size_MHz": 0.189, "highest_NQR_line_MHz": 0.142}, "H11": {"Vzz_1e21_V_per_m2": 2.91, "asymmetry": 0.08, "isotope": "2H", "quadrupole_coupling_size_MHz": 0.201, "highest_NQR_line_MHz": 0.155}, "H12": {"Vzz_1e21_V_per_m2": 2.75, "asymmetry": 0.02, "isotope": "2H", "quadrupole_coupling_size_MHz": 0.19, "highest_NQR_line_MHz": 0.144}, "H13": {"Vzz_1e21_V_per_m2": 2.78, "asymmetry": 0.03, "isotope": "2H", "quadrupole_coupling_size_MHz": 0.192, "highest_NQR_line_MHz": 0.145}, "H14": {"Vzz_1e21_V_per_m2": 2.68, "asymmetry": 0.03, "isotope": "2H", "quadrupole_coupling_size_MHz": 0.185, "highest_NQR_line_MHz": 0.14}, "H15": {"Vzz_1e21_V_per_m2": 2.92, "asymmetry": 0.07, "isotope": "2H", "quadrupole_coupling_size_MHz": 0.202, "highest_NQR_line_MHz": 0.155}, "H16": {"Vzz_1e21_V_per_m2": 2.7, "asymmetry": 0.02, "isotope": "2H", "quadrupole_coupling_size_MHz": 0.187, "highest_NQR_line_MHz": 0.141}, "H17": {"Vzz_1e21_V_per_m2": 2.93, "asymmetry": 0.07, "isotope": "2H", "quadrupole_coupling_size_MHz": 0.202, "highest_NQR_line_MHz": 0.155}, "H18": {"Vzz_1e21_V_per_m2": 2.84, "asymmetry": 0.07, "isotope": "2H", "quadrupole_coupling_size_MHz": 0.196, "highest_NQR_line_MHz": 0.151}, "B": {"Vzz_1e21_V_per_m2": 2.63, "asymmetry": 0.87, "Vzz_axis": "at 89° to its shortest bond (to O)", "isotope": "11B", "quadrupole_coupling_size_MHz": 2.59, "highest_NQR_line_MHz": 1.45}, "O1": {"Vzz_1e21_V_per_m2": 12.9, "asymmetry": 0.05, "isotope": "17O", "quadrupole_coupling_size_MHz": 7.96, "highest_NQR_line_MHz": 2.39}, "O2": {"Vzz_1e21_V_per_m2": 12.9, "asymmetry": 0.09, "isotope": "17O", "quadrupole_coupling_size_MHz": 8.0, "highest_NQR_line_MHz": 2.4}}}, "structure": {"cell": {"a": 4.71, "b": 9.714, "c": 13.9, "alpha": 74.89, "beta": 82.77, "gamma": 83.98}, "sites": [["C", "2i", 0.0067, 0.2596, 0.0206], ["C", "2i", 0.0365, 0.6326, 0.8293], ["C", "2i", 0.1045, 0.5868, 0.6568], ["C", "2i", 0.1599, 0.7846, 0.052], ["C", "2i", 0.1774, 0.8926, 0.3735], ["C", "2i", 0.1847, 0.6557, 0.9145], ["C", "2i", 0.2328, 0.5626, 0.7565], ["C", "2i", 0.2777, 0.8222, 0.2993], ["C", "2i", 0.295, 0.0131, 0.3809], ["C", "2i", 0.2895, 0.4066, 0.5529], ["C", "2i", 0.304, 0.5377, 0.577], ["C", "2i", 0.3799, 0.0075, 0.7665], ["C", "2i", 0.5003, 0.8696, 0.2277], ["C", "2i", 0.4864, 0.3731, 0.4764], ["C", "2i", 0.4797, 0.9378, 0.6915], ["H", "2i", 0.0257, 0.8477, 0.0972], ["H", "2i", 0.0515, 0.2628, 0.2126], ["H", "2i", 0.0968, 0.4644, 0.33], ["H", "2i", 0.0511, 0.7019, 0.6292], ["H", "2i", 0.1084, 0.1643, 0.0693], ["H", "2i", 0.1496, 0.4303, 0.1406], ["H", "2i", 0.1836, 0.3228, 0.9796], ["H", "2i", 0.2193, 0.0656, 0.4402], ["H", "2i", 0.2539, 0.6909, 0.1038], ["H", "2i", 0.2623, 0.5529, 0.9618], ["H", "2i", 0.2023, 0.967, 0.8204], ["H", "2i", 0.2734, 0.4477, 0.7893], ["H", "2i", 0.3353, 0.8489, 0.0113], ["H", "2i", 0.3765, 0.7136, 0.8826], ["H", "2i", 0.3775, 0.8444, 0.6885], ["H", "2i", 0.4426, 0.6075, 0.7423], ["H", "2i", 0.4208, 0.1864, 0.8293], ["H", "2i", 0.4768, 0.2714, 0.4584], ["B", "2i", 0.0677, 0.2968, 0.603], ["O", "2i", 0.0392, 0.1794, 0.5654], ["O", "2i", 0.1274, 0.704, 0.3127]], "relaxed_in": "r²SCAN+rVV10", "starting_structure": "a measured one from the Crystallography Open Database"}, "ground_state": {"method": "r²SCAN+rVV10", "program": "dft", "energy_above_hull_meV_per_atom": 143, "magnetic_order": "none"}, "notes_on_the_results": {"notes": ["By Löwdin's projections, B's p orbital along the axis of Vzz holds 0.50 electrons, and the two across it 0.64 each on average. These counts move charge from anions to cations, so they compare only between sites with like neighbours, and to about 0.03 electron. In our tests an imbalance of under 0.2 electron followed the gradient poorly.", "Where the asymmetry is near 1, Vzz's sign and axis say little.", "The remaining notes are on the crystal's structure and ground state.", "Its volume ends 6% smaller than in the measured structure from which it began. The calculation leaves out thermal and zero-point expansion."]}, "run_times": {"this_property": ["r²SCAN+rVV10 single point with electric field gradients (72 atoms, 80 k-points): 42 s on 16 vCPUs (Intel Xeon).", "r²SCAN+rVV10 single point (72 atoms, 80 k-points): 80 s on 16 vCPUs (Intel Xeon).", "Together these used 33 vCPU-minutes."]}}